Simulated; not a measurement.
{"formula": "Cu2SnS3", "space_group": "Cc", "property": "the optical frequencies, with the atoms that move in each", "method": {"name": "lattice dynamics at Γ, starting from the crystal as relaxed in r²SCAN+rVV10", "program": "our DFT code", "run_in": "r²SCAN+rVV10", "as_run": ["Our DFT code calculated the vibrations at Γ from displacements in r²SCAN+rVV10, for the relaxed crystal."], "in_general": "The harmonic frequencies at the zone centre of the primitive cell are calculated in the ground state's own method and magnetic order, for a metal or an insulator. They leave out the longitudinal shift, anharmonicity and the rest of the zone, so they can't show that a crystal is stable. Against 15 or more crystals' measurements, r²SCAN's and HSE06's highest frequency was typically 2 or 3% off, more if soft. Our DFT code gives the force constants, or VASP the forces on displaced atoms, from which our own scripts take them. The scripts impose the crystal's symmetry and the acoustic sum rule, and find the modes."}, "notes": ["Our DFT code calculated the vibrations at Γ from displacements in r²SCAN+rVV10, for the relaxed crystal."], "values": {"lowest_optical_vibration_at_Γ_in_cm⁻¹": 55, "highest_vibration_at_Γ_without_the_longitudinal_shift_in_cm⁻¹": 360}, "structure": {"cell": {"a": 6.614, "b": 11.451, "c": 6.634, "beta": 109.65}, "sites": [["Cu", "4a", 0, 0.0815, 0], ["Cu", "4a", 0.0089, 0.2483, 0.4992], ["Sn", "4a", 0.0207, 0.4068, 0.0168], ["S", "4a", 0.3702, 0.0904, 0.1163], ["S", "4a", 0.3747, 0.2614, 0.6351], ["S", "4a", 0.4066, 0.4152, 0.1354]], "relaxed_in": "r²SCAN+rVV10", "starting_structure": "a measured one from the Crystallography Open Database"}, "notes_on_the_results": {"notes": ["Optical vibrations at Γ in cm⁻¹, each with the element that has the largest share of its kinetic energy: 55 (48% Cu), 58 (50% Cu), 65 (75% Cu), 73 (62% Cu), 76 (49% Cu), 80 (63% Cu), 89 (62% Cu), 91 (63% Cu), 95 (54% Cu), 95 (53% Cu), 132 (72% Cu), 136 (49% Cu), 146 (82% Cu), 148 (90% Cu), 149 (77% Cu), 234 (79% S), 235 (80% S), 242 (73% S), 253 (78% S), 258 (79% S), 276 (82% S), 282 (89% S), 283 (96% S), 283 (96% S), 287 (88% S), 289 (92% S), 298 (89% S), 302 (87% S), 312 (97% S), 337 (87% S), 339 (88% S), 356 (81% S), 360 (81% S).", "Each element's frequency in cm⁻¹, if one of its atoms moved in every primitive cell, all in step, with the other atoms held, as a root mean square over sites and directions: Cu 131, Sn 163 and S 273. The root mean square of all the frequencies at Γ, with the three acoustic ones as zero, is 218 cm⁻¹."]}, "run_times": {"this_calculation": ["Our DFT code, r²SCAN+rVV10 finite-difference Γ-point phonons with their ground state (12 atoms, 448 k-points): 24 min on 16 vCPUs (AMD EPYC)."]}}